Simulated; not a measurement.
{"formula": "EuBiW2O9", "space_group": "Pnma", "property": "the band gap in LAK, TASK, mTASK or HLE17, semilocal stand-ins for a hybrid", "method": {"name": "a meta-GGA made for gaps, starting from the crystal as relaxed in r²SCAN", "program": "VASP 6.6.1", "settings": {"functional": "HLE17"}, "run_in": "HLE17", "in_general": "Each meta-GGA is self-consistent on the ground state's structure and magnetic order, without spin–orbit coupling. Against measured gaps, our mean signed errors for s–p semiconductors and for insulators over 4.5 eV were: TASK +0.1 and −0.5 eV, mTASK +0.4 and +0.5, LAK −0.2 and −2.4, HLE17 −0.3 and −1.7, and r²SCAN −0.6 and −2.5. All were low for oxides with empty d shells, and TASK averaged −0.7 in oxides and fluorides. VASP gives the levels, and our own scripts find the band edges. Any check in GPAW calls Libxc through a wrapper of our own for LAK and HLE17, and makes some of its PAW files afresh.", "caveats": ["In an insulator, potentials of this kind put the f levels of Eu too near the Fermi level. So a real gap that involves them usually comes out too small, and is often missing where the shell holds electrons.", "HLE17's authors scaled its exchange and correlation empirically, partly to match semiconductors' measured band gaps, and this crystal may have been among those used."]}, "notes": ["In an insulator, potentials of this kind put the f levels of Eu too near the Fermi level. So a real gap that involves them usually comes out too small, and is often missing where the shell holds electrons."], "structure": {"cell": {"a": 32.385, "b": 5.664, "c": 3.994}, "sites": [["Eu", "4c", 0.1671, 0.25, 0.2326], ["Bi", "4c", 0.0274, 0.25, 0.8008], ["W", "4c", 0.2942, 0.25, 0.2965], ["W", "4c", 0.4217, 0.25, 0.7946], ["O", "4c", 0.2404, 0.25, 0.2243], ["O", "4c", 0.298, 0.25, 0.7424], ["O", "4c", 0.4275, 0.25, 0.2406], ["O", "8d", 0.0284, 0.5225, 0.234], ["O", "8d", 0.1117, 0.5036, 0.2334], ["O", "8d", 0.1784, 0.0243, 0.729]], "relaxed_in": "r²SCAN", "starting_structure": "a measured one from the Crystallography Open Database"}, "values": {"band_gap_in_HLE17_in_eV": 0, "excess_of_the_least_direct_gap_over_the_band_gap_in_HLE17_in_eV": null}, "notes_on_the_results": {"notes": ["Band gap in HLE17, by VASP, on the structure and in the magnetic order that r²SCAN gave: none, as the valence and conduction bands overlap, by at least 0.09 eV. It is a half-metal, with a gap of 3.80 eV in the minority spin. It keeps the ground state's symmetry and order of moments, so a gapped state with the orbitals or the charges ordered otherwise would be missed.", "Band gap in r²SCAN itself, by our DFT code in the ground state: 0.35 eV, indirect, from a point near k = (0.17, 0.37, 0.5) to a point near k = (0, 0.28, 0.06). Here k is in the reciprocal axes of the conventional cell.", "Moments within atomic spheres in HLE17: Eu 6.35 μB (r²SCAN has 5.93)."]}, "run_times": {"this_calculation": ["VASP, HLE17 ground state and band-edge search, including its r²SCAN start (52 atoms, 36 k-points, spin-polarised): 9.7 h on 16 vCPUs (Intel Xeon)."]}}